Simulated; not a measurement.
{"formula": "Th4Sb2AsP", "space_group": "P2/m", "property": "relaxed structure and formation energy", "method": {"name": "r²SCAN+rVV10", "program": "our DFT code"}, "notes": ["A learned potential took the relaxation's first steps, and DFT finished it. No distortion of lower symmetry was looked for, except any that an order of spins or orbitals brings, so the crystal may be unstable against one.", "The values with spin–orbit coupling rest on a further run, with no atom moved. All the others leave it out. In our tests on ThN and ThTe, the coupling raised the formation energy by 0.01 eV per atom in our DFT code, but by 0.06 and 0.03 in VASP.", "The hull is built from a list of measured and predicted phases of these elements, in the same method. Most of those were relaxed by a learned potential and then loosely by DFT, which in a few left the potential's cell as it was.", "In our tests the cohesive energies of Th to Cm missed by up to 1 eV per atom.", "The states at the Fermi level are averaged over about 0.1 eV.", "A label such as Th1 counts that element's sites, in the structure's order.", "Our list of phases has no other structure of this formula, so none was compared.", "Thorium has no stable isotope, so this crystal is radioactive."], "values": {"formation_energy_eV_per_atom": -1.385, "energy_above_hull_meV_per_atom": 0, "cohesive_energy_eV_per_atom": 6.09, "band_gap_eV": 0.0, "states_at_fermi_level_per_eV_per_atom": 0.41, "unenhanced_sommerfeld_coefficient_mJ_per_K2_per_mol_of_atoms": 0.96, "density_g_per_cm3": 9.18, "volume_Å3_per_atom": 28.9, "magnetic_order": "none", "formation_energy_with_spin_orbit_eV_per_atom": -1.387, "band_gap_with_spin_orbit_eV": 0.0, "states_at_fermi_level_with_spin_orbit_per_eV_per_atom": 0.4, "dimensions_of_bonding": 3, "is_polar": false, "nearest_neighbours_Å": {"Th–P": 2.91, "Th–As": 2.97, "Th–Sb": 3.17}, "neighbours": {"Th1": "1 P at 2.91 Å, 2 As at 2.97 Å, 3 Sb (2 at 3.17 and 1 at 3.23 Å) and 3 Th (2 at 4.02 and 1 at 4.10 Å)", "Th2": "2 P at 2.92 Å, 1 As at 2.98 Å, 3 Sb (1 at 3.17 and 2 at 3.23 Å) and 3 Th (1 at 3.95 and 2 at 4.02 Å)", "Sb1": "6 Th at 3.23 Å [octahedron, angles 84 to 96°]", "Sb2": "6 Th at 3.17 Å [octahedron, angles 84 to 96°]", "As": "6 Th (4 at 2.97 and 2 at 2.98 Å) [AsTh₆ octahedron, angles 85 to 95°]", "P": "6 Th (2 at 2.91 and 4 at 2.92 Å) [PTh₆ octahedron, angles 85 to 95°]"}, "lowest_mixture_of_other_formulas": [{"formula": "Th2SbP", "space_group": "R-3m", "share_of_atoms": 0.5, "formation_energy_eV_per_atom": -1.423, "structure_is_from": "Alexandria"}, {"formula": "Th2SbAs", "space_group": "R-3m", "share_of_atoms": 0.5, "formation_energy_eV_per_atom": -1.347, "structure_is_from": "Alexandria"}], "energy_above_that_mixture_meV_per_atom": 0}, "structure": {"cell": {"a": 7.474, "b": 4.307, "c": 7.6, "beta": 109.09}, "sites": [["Th", "2m", 0.247, 0, 0.7216], ["Th", "2n", 0.2667, 0.5, 0.2819], ["Sb", "1a", 0, 0, 0], ["Sb", "1e", 0.5, 0.5, 0], ["As", "1f", 0, 0.5, 0.5], ["P", "1g", 0.5, 0, 0.5]], "relaxed_in": "r²SCAN+rVV10", "before_relaxation": {"source": "a calculated one from the Alexandria database", "space_group": "P2/m", "cell": {"a": 7.5, "b": 4.311, "c": 7.627, "beta": 109}, "sites": [["Th", "2m", 0.2475, 0, 0.7215], ["Th", "2n", 0.2674, 0.5, 0.2822], ["Sb", "1a", 0, 0, 0], ["Sb", "1e", 0.5, 0.5, 0], ["As", "1f", 0, 0.5, 0.5], ["P", "1g", 0.5, 0, 0.5]]}}, "notes_on_the_results": {"notes": ["Through its 2 As and 1 P, Th1 shares edges with 3 Th, and corners with 9 Th (Th–P/As–Th 93 to 180°). Through its 1 As and 2 P, Th2 shares edges with 3 Th, and corners with 9 Th (Th–P/As–Th 93 to 180°). That count leaves out Sb.", "The formation energy is relative to fcc Th, rhombohedral Sb, grey As and black P (measured enthalpies usually start from red P or else from white P, which lies higher).", "No lower state came from starting with parallel spins."], "on_the_method": {"known_error": "On compounds with a large volume per atom in our tests, it missed measured formation enthalpies by 0.06 eV per atom and volumes by 1.7% on average. Its competing phases and elements may have used any of our builds. Put on one zero, their energies agreed within 0.13 meV per atom in nine of ten, but about one magnetic run in fifty ended in another state."}}, "run_times": {"relaxation_and_ground_state": ["The learned potential PET-MAD, first guess at the structure, which DFT may not use (8 atoms): 9 s on 4 vCPUs (Intel Xeon).", "Our DFT code, r²SCAN+rVV10 single point, 2 runs (8 atoms): 13 s (128 k-points, light settings) and 26 s (48 k-points, spin-polarised) on 4 vCPUs (Intel Xeon).", "Our DFT code, r²SCAN+rVV10 single point, 3 runs (8 atoms): from 11 s (384 k-points) to 16 s (128 k-points, spin-polarised, light settings) on 16 vCPUs (Intel Xeon), summing to 41 s.", "Our DFT code, r²SCAN+rVV10 relaxation (8 atoms, 168 k-points, 5 steps): 13 s on 16 vCPUs (Intel Xeon).", "Our DFT code, r²SCAN+rVV10 single point with band energies (8 atoms, 210 k-points, bands at 297 k-points): 19 s on 16 vCPUs (Intel Xeon).", "Our DFT code, r²SCAN+rVV10 single point with density of states (8 atoms, 80 k-points, 640-point k-mesh for the density of states): 12 s on 16 vCPUs (Intel Xeon).", "Our DFT code, r²SCAN+rVV10+SOC single point with density of states (8 atoms, 80 k-points, 640-point k-mesh for the density of states): 49 s on 16 vCPUs (Intel Xeon).", "Together these used 39 vCPU-minutes."]}}